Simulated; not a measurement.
{"formula": "CaMnO3", "space_group": "I4/mcm", "property": "magnetic ground state among collinear orders", "method": {"name": "r²SCAN+U (U = 1.7 eV on Mn)", "program": "dft", "known_error": "On oxides and halides with a U in our tests, it told rightly whether a magnet has a net moment or is an antiferromagnet in 158 of 184, missed measured ordered moments by 0.3 μB on average, and gave an order to 10 of 11 that really have none. Its competing phases and elements may have used any of our builds. Put on one zero, their energies agreed within 0.13 meV per atom in nine of ten, but about one magnetic run in fifty ended in another state."}, "notes": ["The moments are spins alone, and a site's is that within a sphere whose radius is about 0.4 of its atom's shortest bond.", "In our tests on oxides, the gap in r²SCAN with a U missed measured ones by 0.5 eV on average, and was about as often too wide as too narrow."], "caution": "Some of these results are doubtful; see the notes after them.", "values": {"magnetic_order": "antiferromagnetic", "kind_of_order_is_decided_in_this_method": true, "net_moment_μB_per_formula_unit": 0.0, "site_moments_μB": {"Mn": [2.52, -2.52]}, "list_of_orders": [{"order": "the ground state's order (spins opposed in half of the Mn–Mn pairs at 3.69 Å and all at 3.81 Å)", "energy_meV_per_magnetic_atom": -37}, {"order": "spins opposed in all of the Mn–Mn pairs at 3.69 Å and all at 3.81 Å", "energy_meV_per_magnetic_atom": -35}, {"order": "spins opposed in none of the Mn–Mn pairs at 3.69 Å and all at 3.81 Å", "energy_meV_per_magnetic_atom": -34}, {"order": "spins opposed in half of the Mn–Mn pairs at 3.69 Å and half at 3.81 Å", "energy_meV_per_magnetic_atom": -19.0}, {"order": "parallel spins", "energy_meV_per_magnetic_atom": 0}]}, "structure": {"cell": {"a": 5.216, "c": 7.57}, "sites": [["Ca", "4b", 0, 0.5, 0.25], ["Mn", "4c", 0, 0, 0], ["O", "4a", 0, 0, 0.25], ["O", "8h", 0.1959, 0.6959, 0]], "relaxed_in": "r²SCAN+U (U = 1.7 eV on Mn)", "starting_structure": "a calculated one from the Open Quantum Materials Database"}, "ground_state": {"method": "r²SCAN+U", "program": "dft", "energy_above_hull_meV_per_atom": 27}, "notes_on_the_results": {"notes": ["By their coarse meshes of k-points, the list's energies can be several meV off.", "Another structure of this formula, one from the Materials Project in space group Pnma, lies 15 meV per atom below the crystal.", "Spins are opposed in half of the Mn–Mn pairs at 3.69 Å and in all at 3.78 Å. The pairs that O bridges at over 140° are Mn–O–Mn at 3.69 Å (156°), half opposed; and Mn–O–Mn at 3.78 Å (180°), all opposed.", "This is the lowest state found from 13 collinear starts. The list's distances and energies, per Mn, are from rougher runs with fewer k-points, on the structure relaxed from parallel spins. With the two compared states relaxed and with the full k-points, this state lies 39 meV per Mn below parallel spins. The list leaves out further states, from −16.4 up."]}}